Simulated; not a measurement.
{"formula": "ScNi2P2", "space_group": "I4/mmm", "property": "surface energy and work function", "of": {"face": "(0 0 1)", "termination": "half a plane of Sc, with P at 1.10 Å beneath it as cut"}, "method": {"name": "r²SCAN on a slab", "program": "dft", "known_error": "In our r²SCAN tests, work functions were 0.2 eV too low on average and up to 0.7 (37 faces of 16 crystals), and five elements' mean surface energies within 21% of measurement; compounds' are untested."}, "notes": ["The slab has no spin, so any moment that Ni would take up at the face is left out.", "The surface stress is rough: in our test on one face of a metal, it went from 0.8 to 1.9 N/m with the mesh and the thickness.", "The cut leaves half of one plane on each side, and a face that ends in a whole plane can have very different values.", "The cut breaks 28.6 Sc–Ni (2.97 Å), 28.6 Sc–P (2.86 Å) and 7.2 P–P (2.20 Å) bonds per nm², for the two new faces together.", "The slab is bare and stoichiometric. A learned potential (PET-OMat) chose its cut and starting positions, from which r²SCAN relaxed it. A reconstruction may have been missed, and no other thickness was tried."], "values": {"surface_energy_J_per_m2": 1.34, "work_function_eV": 3.28, "tensile_surface_stress_averaged_over_directions_N_per_m": 1.7, "outer_atoms_move_out_from_slab_middle_A": {"Sc": -0.36}}, "structure": {"cell": {"a": 3.738, "c": 9.235}, "sites": [["Sc", "2a", 0, 0, 0], ["Ni", "4d", 0, 0.5, 0.25], ["P", "4e", 0, 0, 0.3807]], "relaxed_in": "r²SCAN", "starting_structure": "a calculated one from the Open Quantum Materials Database", "slab": {"atoms": 30, "thickness_A": 13.9, "surface_cell": {"a": 3.74, "b": 7.48, "gamma": 90.0}}}, "ground_state": {"method": "r²SCAN", "program": "dft", "energy_above_hull_meV_per_atom": 6, "magnetic_order": "none"}, "run_times": {"this_property": ["The learned potential PET-OMat, first guess at the structure, which DFT may not use (5 atoms): 8 s on 4 vCPUs (Intel Xeon).", "The learned potential PET-OMat, screening and relaxations of candidate slabs, 3 runs (at most 112 atoms): from 24 s (1 face) to 2.0 min (12 faces) on 16 vCPUs, summing to 3.2 min.", "r²SCAN relaxation in a fixed cell, 3 runs (cell with vacuum): from 29 s (30 atoms, 50 k-points, 4 steps) to 49 s (30 atoms, 50 k-points, 5 steps) on 16 vCPUs, summing to 1.8 min.", "r²SCAN single point, 4 runs: from 16 s (10 atoms, 1,800 k-points) to 43 s (30 atoms, 120 k-points, cell with vacuum) on 16 vCPUs (AMD EPYC), summing to 1.9 min.", "r²SCAN single point, 2 runs (5 atoms): 55 s (4,275 k-points) and 2.3 min (3,360 k-points) on 4 vCPUs (Intel Xeon).", "Together these used 2.1 vCPU-hours.", "These runs were for 3 cuts of its faces together."]}}